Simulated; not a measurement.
{"formula": "C28H28Cu2I2N6S2", "space_group": "P-1", "property": "surface energy and band edges", "of": {"face": "(0 1 -1)", "termination": "2 H (out of C2H2), with 2 C (out of C2H2) at 0.45 Å and C2H2 at 0.98 Å beneath it as cut"}, "method": {"name": "r²SCAN+rVV10 on a slab, with HSE06 for the band edges that are marked so", "program": "dft", "known_error": "In our tests on ten faces, ionisation energies were on average 0.4 eV off in HSE06 and 0.8 in r²SCAN, and up to 1.1 and 1.7 too low (MgO), and seven faces' affinities 0.3 and 0.4 eV off on average, and up to 0.9 and 1.2; the surface energy is untested."}, "notes": ["Layers, chains or molecules can stay where the learned potential left them, with forces under the limit, so the outer atoms' moves are unsure.", "The cut isn't flat, but goes round some atoms.", "The cut breaks no bond between nearest neighbours.", "The slab is bare and stoichiometric. A learned potential (PET-OMat) chose its cut and starting positions, from which r²SCAN+rVV10 relaxed it, with its middle held. A reconstruction may have been missed.", "The values leave out spin–orbit coupling.", "The remaining notes are on the crystal's structure and ground state.", "r²SCAN binds monovalent Cu in halides too weakly against divalent Cu and the metal, by 0.3 to 0.5 eV for each Cu atom in our tests against measurement. So it makes the real CuCl, CuBr and CuI unstable, and halides with less Cu too stable.", "r²SCAN+rVV10 puts Cu's and Ag's filled d levels too high, so such a compound's gap is typically 0.6 to 1.1 eV too narrow, and can close."], "structure": {"cell": {"a": 7.71, "b": 9.635, "c": 11.498, "alpha": 109.51, "beta": 90.87, "gamma": 111.28}, "sites": [["N", "2i", 0.0986, 0.2849, 0.086], ["N", "2i", 0.1796, 0.4381, 0.3048], ["N", "2i", 0.2844, 0.7036, 0.5712], ["H", "2i", -0.0143, 0.8523, 0.1371], ["H", "2i", 0.0202, 0.5686, 0.3807], ["H", "2i", 0.0047, 0.8686, 0.6662], ["H", "2i", 0.1841, 0.5157, 0.8157], ["H", "2i", 0.1656, 0.949, 0.3494], ["H", "2i", 0.204, 0.9635, 0.7876], ["H", "2i", 0.2115, 0.0223, 0.6557], ["H", "2i", 0.2064, 0.0304, 0.0316], ["H", "2i", 0.318, 0.5798, 0.9895], ["H", "2i", 0.3727, 0.1881, -0.0045], ["H", "2i", 0.3652, 0.8467, 0.8978], ["H", "2i", 0.4193, 0.8571, 0.3798], ["H", "2i", 0.4668, 0.9903, 0.1284], ["H", "2i", 0.4934, 0.6733, 0.2], ["Cu", "2i", 0.3583, 0.5341, 0.4678], ["C", "2i", 0.0405, 0.4878, 0.2955], ["C", "2i", 0.0361, 0.6598, 0.9229], ["C", "2i", 0.0734, 0.5595, 0.8158], ["C", "2i", 0.0978, 0.8145, 0.1519], ["C", "2i", 0.1402, 0.7118, 0.0485], ["C", "2i", 0.1587, 0.921, 0.687], ["C", "2i", 0.1979, 0.3338, 0.1974], ["C", "2i", 0.198, 0.8677, 0.2703], ["C", "2i", 0.2298, 0.8013, 0.6225], ["C", "2i", 0.284, 0.6614, 0.0674], ["C", "2i", 0.3417, 0.818, 0.2874], ["C", "2i", 0.3487, 0.1237, 0.0597], ["C", "2i", 0.3838, 0.7143, 0.1856], ["C", "2i", 0.4968, 0.0552, 0.0643], ["S", "2i", 0.3696, 0.2622, 0.2161], ["I", "2i", 0.2949, 0.3095, 0.5638]], "relaxed_in": "r²SCAN+rVV10", "starting_structure": "a measured one from the Crystallography Open Database", "slab": {"atoms": 204, "thickness_A": 24.6, "surface_cell": {"a": 7.71, "b": 12.29, "gamma": 72.6}}}, "values": {"surface_energy_J_per_m2": 0.12, "ionisation_energy_eV": 4.35, "electron_affinity_eV": 2.89, "ionisation_energy_hse06_eV": 5.08, "electron_affinity_hse06_eV": 2.57, "gap_at_face_eV": 1.46, "tensile_surface_stress_averaged_over_directions_N_per_m": 0.1, "outer_atoms_move_out_from_slab_middle_A": {"H": {"least": 0.02, "greatest": 0.2}}}, "ground_state": {"method": "r²SCAN+rVV10", "program": "dft", "energy_above_hull_meV_per_atom": 207, "magnetic_order": "none"}, "notes_on_the_results": {"notes": ["The remaining notes are on the crystal's structure and ground state.", "Its volume ends 5% smaller than in the measured structure from which it began. The calculation leaves out thermal and zero-point expansion."]}, "run_times": {"this_property": ["The learned potential PET-OMat, first guess at the structure, which DFT may not use (68 atoms): 37 s on 4 vCPUs (AMD EPYC).", "The learned potential PET-OMat, screening and relaxations of candidate slabs, 6 runs: from 8 s (at most 128 atoms) to 23 min (at most 200 atoms, 9 faces) on 16 vCPUs, summing to 36 min.", "r²SCAN+rVV10 relaxation in a fixed cell, 5 runs (6 k-points, cell with vacuum): from 2.7 min (136 atoms, 17 steps) to 7.9 min (204 atoms, 20 steps) on 16 vCPUs, summing to 26 min.", "r²SCAN+rVV10 single point, 12 runs: from 10 s (68 atoms, 3×3×3 k-mesh) to 2.5 min (204 atoms, 9 k-points, cell with vacuum) on 16 vCPUs, summing to 8.4 min.", "r²SCAN+rVV10 single point with band energies, 4 runs: from 17 s (68 atoms, 12 k-points, bands at 1 k-point) to 4.6 min (204 atoms, 9 k-points, bands at 17 k-points, cell with vacuum) on 16 vCPUs, summing to 6.6 min.", "HSE06 single point with band energies (68 atoms, 12 k-points, bands at 1 k-point): 33 s on 32 vCPUs (Intel Xeon).", "HSE06 single point, 2 runs (136 atoms, cell with vacuum): 2.2 min (2 k-points) and 6.2 min (4 k-points) on 16 vCPUs (Intel Xeon).", "Together these used 23 vCPU-hours.", "These runs were for 3 cuts of its faces together."]}}